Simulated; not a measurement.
{"formula": "Zr2Co3Pt", "space_group": "R-3m", "property": "optical response and colour of a metal", "method": {"name": "r²SCAN", "program": "dft", "known_error": "In our tests on 21 metals, its reflectance near 633 nm missed the measured one by 4 percentage points in the median, but by 19 to 28 in copper, TiN and AuAl₂, and in an earlier test by 38 in VN."}, "notes": ["The spectrum is that of independent particles, without local fields or spin–orbit coupling. The free electrons' damping isn't calculated, but taken as 0.1 eV. The transitions between bands are smeared by 0.1 eV, and their lifetimes, which would smooth peaks and dips, are left out.", "A reflectance is a flat surface's at normal incidence, and the colour is that of its mirror reflection in daylight. They and ε are means over polarisations. The film is free-standing and has that mean ε, and the sunlight is AM1.5G. The sphere is far smaller than the wavelength, and a value for a range is a mean over photon energy.", "These are the figures of the magnetic order that is given, and can change much with that order. The plasma energy and colour can be far off if the moments are false.", "The lowest plasmon is taken as the first energy at which ε₁ rises through zero with an ε₂ under 2, or under 5 if that zero is sharp. The strongest peak of energy loss can lie far higher. Over 8 eV ε₁ often grazes zero, so the plasmon can be many eV wide, and another zero could have counted. Its energy hasn't been tested against measurement.", "The remaining notes are on the crystal's structure and ground state.", "r²SCAN puts the magnetic metals Cr, Fe and Co too low in energy beside many of their compounds, so one that has been made can seem unstable, most of all where that element is among its competing phases.", "r²SCAN can give a metal moments that are too large, or that the real one lacks, and can choose the wrong order."], "structure": {"cell": {"a": 4.856, "c": 13.283}, "sites": [["Zr", "6c", 0, 0, 0.3871], ["Co", "9d", 0.5, 0, 0.5], ["Pt", "3a", 0, 0, 0]], "relaxed_in": "r²SCAN", "starting_structure": "a calculated one from the Alexandria database"}, "values": {"unscreened_plasma_energy_of_free_electrons_eV": 3.05, "polarisation_of_plasmon_and_onset": "none, as they are those of the mean ε", "lowest_plasmon_eV": 15.42, "interband_onset_eV": null, "reflectance_percent": {"450 nm": 57, "550 nm": 59, "633 nm": 61, "650 nm": 61}, "permittivity_at_633_nm": {"ε1": -3.0, "ε2": 27}, "interband_ε2": {"0.5 eV": 59, "0.75 eV": 57, "1 eV": 48, "1.25 eV": 43, "1.5 eV": 41, "2 eV": 27, "3 eV": 16, "5 eV": 9.5}, "plasmonic_quality_−ε1/ε2_at_633_nm": 0.11, "colour_CIELAB": {"L*": 81, "a*": 1, "b*": 2, "C*": 3}, "sunlight_absorbed_by_an_opaque_piece_percent": 38, "daylight_through_a_10_nm_film_percent": 18, "width_of_hyperbolic_range_eV": 0.0, "absorption_of_a_small_sphere_in_water_um2_per_um3": {"400 to 700 nm": 13, "700 to 1350 nm": 3.4}, "mean_interband_ε2_from_800_to_2500_nm": 49}, "ground_state": {"method": "r²SCAN", "program": "dft", "energy_above_hull_meV_per_atom": 83, "magnetic_order": "ferromagnetic"}, "notes_on_the_results": {"notes": ["The mean ε₁ first rises through zero at 0.40 eV, but with an ε₂ of 76 that is too damped to count as a plasmon. The lowest zero that is sharp, or has little loss, is the plasmon at 15.42 eV.", "The mean ε₂ of the transitions between bands is already over 1 at 0.3 eV, the lowest energy that is looked at, so no onset is given. A clear window, in which it stays under 1 just above the plasmon, is looked for only where the plasmon lies under 5 eV.", "At 633 nm, depending on the polarisation, it reflects 59% across c and 64% along c, a contrast of 5 points.", "The absorption of a small sphere of it in water has no strong, clear peak between 0.5 and 5 eV, but rises to 55 μm² per μm³ by 5 eV. The sphere's plasmon needs ε₁ near −3.5 and a small ε₂.", "From 1.44 eV to 1.61 eV, ε₁ is negative for one polarisation and positive for another. But to count as hyperbolic it has to be larger in size than ε₂ in both, and no such range is 0.05 eV wide. Within that stretch it comes nearest at 1.53 eV, where ε is 3.7 + 39i across c and −4.3 + 44i along c."]}, "run_times": {"this_property": ["r²SCAN single point with independent-particle optics (6 atoms, 1,024 k-points, 109 bands, k·p interpolation between the k-points, spin-polarised): 3.9 min on 4 vCPUs (Intel Xeon)."]}}